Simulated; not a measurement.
{"formula": "CoNi3Pd", "space_group": "P2_1/m", "property": "Bader charges", "method": {"name": "r²SCAN, with Bader's analysis of the density", "program": "our DFT code", "known_error": "In our tests on over 100 crystals, our DFT code's and VASP's mean charges of an element differed by 0.01 e in the median, and by about 0.3 e at most, in perchlorates, where our DFT code's match a calculation with all the electrons."}, "notes": ["Sites are numbered by element in the order of the structure's list, and are given only where an element's atoms differ by 0.05 e or more.", "A Bader charge is not an oxidation state: in a salt it's usually smaller, and in an alloy it also counts how the atoms share the space.", "Our own script averages the atoms' charges, and gives any maximum of the density on a bond between two like atoms of a non-metal or metalloid to those atoms.", "Electrons between the atoms, as in an electride, count as an atom's unless the density has a maximum there.", "The remaining notes are on the crystal's structure and ground state.", "r²SCAN puts the magnetic metals Cr, Fe and Co too low in energy beside many of their compounds, so one that has been made can seem unstable, most of all where that element is among its competing phases.", "r²SCAN can give a metal moments that are too large, or that the real one lacks, and can choose the wrong order."], "values": {"mean_charges_e": {"Co": 0.22, "Ni": 0.02, "Pd": -0.29}, "charges_of_unlike_sites_e": {"Ni1": -0.01, "Ni2": 0.01, "Ni3": 0.06}, "mean_basin_volumes_Å3": {"Co": 10.7, "Ni": 10.9, "Pd": 14.8}}, "structure": {"cell": {"a": 6.304, "b": 2.547, "c": 7.591, "beta": 107.86}, "sites": [["Co", "2e", 0.0942, 0.25, 0.1415], ["Ni", "2e", 0.4936, 0.25, 0.2506], ["Ni", "2e", 0.6857, 0.25, 0.0221], ["Ni", "2e", 0.6933, 0.25, 0.5724], ["Pd", "2e", 0.1283, 0.25, 0.6635]], "relaxed_in": "r²SCAN", "starting_structure": "a calculated one from the Alexandria database"}, "ground_state": {"method": "r²SCAN", "program": "our DFT code", "energy_above_hull_meV_per_atom": 88, "magnetic_order": "ferromagnetic"}, "run_times": {"this_property": ["Our DFT code, r²SCAN single point with Bader charges (10 atoms, 816 k-points, spin-polarised): 2.4 min on 16 vCPUs (Intel Xeon)."]}}